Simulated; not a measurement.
{"formula": "CsPb2Cl5", "space_group": "I4/mcm", "property": "Seebeck coefficient against doping and temperature", "of": {"carriers": "holes"}, "method": {"name": "Boltzmann equation at a constant relaxation time, on HSE06's bands with spin–orbit coupling, as our own script fitted them to its levels and r²SCAN's", "program": "The DFT code and BoltzTraP2 26.3.1", "known_error": "In our only tests with gaps over 1 eV in r²SCAN, on three oxides and TiCoSb, whose gaps reach 2.2 eV, it fell short of all 14 measured coefficients, typically by a third."}, "notes": ["BoltzTraP2 interpolated the bands from 88 k-points that symmetry leaves distinct, and misses further points near the edges by about 2 meV.", "Each mass is that of one parabolic band with as many holes and the same conductivity or Seebeck coefficient.", "The values without an axis are for grains of all orientations side by side.", "While one sign of carrier conducts, the coefficient depends on how the relaxation time changes with energy, and not on its length. The second set of values has scattering in proportion to the density of states, which in doped crystals missed measurements by more, nearly always falling short, and sometimes had the wrong sign.", "Doping only moves the Fermi level in the static crystal's bands, which is crude at 10²¹ per cm³. Phonon drag and polarons are left out, and whether the crystal can be so doped or so heated isn't calculated.", "The remaining notes are on the crystal's structure and ground state.", "Without spin–orbit coupling, the gap in r²SCAN+rVV10 of a halide of Tl or Pb is typically about 10% too narrow.", "With spin–orbit coupling a gap in r²SCAN+rVV10 is usually too narrow, so it needn't be nearer the real one than the gap without."], "caution": "Some of these results are doubtful; see the notes after them.", "values": {"net_doping_per_cm3": [1e+18, 1e+19, 1e+20, 1e+21], "seebeck_coefficient_microvolt_per_K": {"300 K": [747, 548, 351, 159], "600 K": [794, 595, 396, 195], "900 K": [807, 609, 410, 207]}, "seebeck_coefficient_with_scattering_by_density_of_states_microvolt_per_K": {"300 K": [729, 531, 336, 168], "600 K": [809, 610, 412, 215], "900 K": [826, 628, 429, 227]}, "seebeck_coefficient_by_axis_microvolt_per_K": {"a": {"300 K": [754, 555, 357, 165], "600 K": [798, 600, 401, 199], "900 K": [810, 612, 413, 210]}, "c": {"300 K": [710, 512, 314, 118], "600 K": [756, 558, 359, 158], "900 K": [778, 580, 381, 179]}}, "conductivity_over_relaxation_time_1e18_per_ohm_m_s": {"300 K": [0.0094, 0.094, 0.94, 8.7], "600 K": [0.0081, 0.081, 0.81, 7.8], "900 K": [0.0071, 0.071, 0.71, 6.8]}, "conductivity_over_relaxation_time_by_axis_1e18_per_ohm_m_s": {"a": {"300 K": [0.012, 0.12, 1.2, 11], "600 K": [0.011, 0.11, 1.1, 10], "900 K": [0.0097, 0.097, 0.96, 9.3]}, "c": {"300 K": [0.0044, 0.044, 0.43, 3.4], "600 K": [0.0028, 0.028, 0.28, 2.4], "900 K": [0.0021, 0.021, 0.21, 1.9]}}, "fermi_level_below_the_valence_band_top_eV": {"300 K": [-0.17, -0.11, -0.05, 0.03], "600 K": [-0.38, -0.26, -0.14, -0.01], "900 K": [-0.6, -0.42, -0.24, -0.05]}, "conductivity_mass_in_electron_masses": {"300 K": [3.0, 3.0, 3.0, 3.2], "600 K": [3.5, 3.5, 3.5, 3.6], "900 K": [3.9, 3.9, 4.0, 4.1]}, "seebeck_mass_in_electron_masses": {"300 K": [7.1, 7.1, 7.1, 6.6], "600 K": [5.1, 5.1, 5.1, 4.6], "900 K": [3.8, 3.8, 3.8, 3.4]}, "highest_power_factor_over_relaxation_time_1e10_W_per_m_K2_s": {"300 K": 22, "600 K": 30, "900 K": 29}, "doping_at_that_power_factor_per_cm3": {"300 K": 9e+20, "600 K": 1e+21, "900 K": 1e+21}, "seebeck_coefficient_at_that_power_factor_microvolt_per_K": {"300 K": 171, "600 K": 195, "900 K": 207}, "gap_of_these_bands_eV": 4.04}, "structure": {"cell": {"a": 8.083, "c": 14.506}, "sites": [["Cs", "4a", 0, 0, 0.25], ["Pb", "8h", 0.1651, 0.6651, 0], ["Cl", "4c", 0, 0, 0], ["Cl", "16l", 0.1537, 0.6537, 0.3725]], "relaxed_in": "r²SCAN+rVV10", "starting_structure": "a measured one from the Crystallography Open Database"}, "ground_state": {"method": "r²SCAN+rVV10", "program": "dft", "energy_above_hull_meV_per_atom": 0, "magnetic_order": "none"}, "notes_on_the_results": {"notes": ["The bands are r²SCAN's, corrected by a fit to HSE06's own levels at 34 k-points. Near the edges the fit misses a point that is left out of it by about 2 meV, on average.", "The bands have a gap of 4.04 eV, against a gap of 3.49 eV in r²SCAN with spin–orbit coupling.", "Within 0.3 eV of their top, the valence bands have maxima at a point near k = (0.27, 0.27, 1) (one valley), at the zone-boundary point k = (0.5, 0, 0.5) (4 valleys, 0.05 eV lower) and at a point near k = (0.5, 0.5, 0.23) (4 valleys, 0.25 eV lower). Here k is in the reciprocal axes of the conventional cell. Valleys with a barrier of under 15 meV between them count as one.", "The highest power factor is sought among the dopings of 10¹⁷ to 10²¹ per cm³ that give the coefficient the carriers' own sign, and leave the Fermi level within 0.5 eV of the gap. At 600 and 900 K it is still rising at one of those limits."]}, "run_times": {"this_property": ["r²SCAN single point, 2 runs (16 atoms): 12 s (3×3×3 k-mesh) and 17 s (5×5×5 k-mesh) on 4 vCPUs (AMD EPYC).", "r²SCAN single point with band energies, 2 runs (16 atoms, 3×3×3 k-mesh): 8 s (bands at 37 k-points) and 11 s (bands at 42 k-points) on 16 vCPUs (AMD EPYC).", "r²SCAN single point with band energies (16 atoms, 3×3×3 k-mesh, bands at 25 k-points): 19 s on 4 vCPUs (AMD EPYC).", "r²SCAN+SOC single point with band energies, 5 runs (16 atoms, 3×3×3 k-mesh): from 17 s (bands at 4 k-points) to 69 s (bands at 55 k-points) on 16 vCPUs (Intel Xeon), summing to 3.3 min.", "Gaussian-process model of a hybrid's correction to the bands, 3 runs: 1 s each on 4 vCPUs (AMD EPYC), summing to 3 s.", "HSE06+SOC single point with band energies, 2 runs (16 atoms, 2×2×2 k-mesh, light settings): 2.0 min (bands at 12 k-points) and 2.4 min (bands at 18 k-points) on 32 vCPUs (Intel Xeon).", "BoltzTraP2, band interpolation and Boltzmann transport (16 atoms, 15 bands, 88 irreducible k-points): 3 s on 4 vCPUs (AMD EPYC).", "BoltzTraP2, band interpolation and search for valleys (16 atoms, 15 bands, 88 irreducible k-points): 1 s on 4 vCPUs (AMD EPYC).", "Together these used 3.4 vCPU-hours."]}}